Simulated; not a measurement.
{"subject": "A step of wet etching: the Si–N bond of Si(OH)₃–NHCH₃, attacked in water by water, helped by H₃PO₄, with 3 further water molecules", "context": "The cluster is a free molecule that stands for one site of SiCN, with no lattice to hold it. The etchant is met in hot phosphoric acid. Clusters and etchants are crossed systematically, so this needn't be a workable etch, and one step's rate isn't a film's etch rate.", "cluster_smiles": "C[NH:2][Si:1](O)(O)O", "etchant_smiles": "[OH2:3].OP(O)(O)=O", "numbered_atoms": "1 is the centre, 2 leaves it, and 3 or an atom like it attacks. Protons on N, O, S and halogens are free to move, so the names are of the starting forms.", "total_charge": 0, "method": {"search": "A learned potential (OrbMol-v2), with a correction for the solvent that we fitted to DFT, searched at random for the complexes, intermediates and saddles, with protons passing directly or by way of the other molecules. It kept only paths on which the named etchant breaks the named bond, though a water may bind the centre too, and which leave the cluster's other bonds whole. So an attack by another of the molecules, on another bond or on a capping group may be faster. Most of that search ran on a quicker network that we taught to copy the potential, which then refined the lowest. All structures are closed shells, so no path by way of radicals, or of the solid's own electrons and holes, was searched.", "structures_and_vibrations": "B3LYP-D4 in PySCF, in a C-PCM continuum of water with SMD's radii (but at least 2 Å for metals), then converged the lowest candidates, followed each saddle downhill to both its ends by relaxations in short steps, and gave the vibrations, by differences of its forces. Its basis is def2-SVP on H to F, and def2-TZVP on heavier atoms without the main groups' f functions, with diffuse functions on N, chalcogens and halogens. Every structure, vibration and energy here is from DFT or beyond. ", "energies": "Final energies are single points by PySCF, in the def2-TZVPD basis with density fitting, in SMD's continuum of water at 25 °C, with SMD18's radii for Br and I and at least 2 Å for each metal. Elements past Kr have def2's scalar-relativistic core potentials, and there is no other relativity, no spin–orbit coupling and no counterpoise correction. The second continuum is C-PCM, with 1.2 times the van der Waals radii (1.32 Å for H, and at least 2.4 Å for metals) and no surface tensions. The values in a vacuum are on the same structures. There most ions with two or more negative charges don't bind their last electrons, which only the basis holds in. CCSD(T) is a composite estimate of its basis limit in a vacuum, with ωB97M-V's solvation energy added: Hartree–Fock in quadruple zeta, MP2's correlation extrapolated from triple and quadruple zeta (both by PySCF), and Psi4's DLPNO-CCSD(T) less its local MP2 in triple zeta, with its normal cut-offs, but for a tight one on pairs and looser ones on triples. The bases are jun-cc-pV(n+d)Z for H, B to F and Al to Cl, cc-pwCVnZ for the d block, and aug-cc-pwCVnZ less its highest diffuse shell for the heavier p block, with core potentials from Cu on. The d block's outer cores and the heavier p block's d shells are correlated, and other cores are frozen. On 14 small reactions of ours, the local approximation was 0.014 eV (0.6% of their mean size) from canonical CCSD(T) on average, and at most 0.04 eV (3%), and bound every complex a little too weakly.", "charges_and_bond_orders": "Charges, Wiberg's bond orders (both in intrinsic atomic orbitals) and frontier levels are ωB97M-V's in SMD. Atoms are numbered by their lines in that point's own structure, and angles are in degrees.", "free_energies": "A free energy adds to each method's energy the zero-point and thermal terms of a rigid rotor and harmonic oscillator, with Grimme's free-rotor entropy for soft modes, at 1 mol/L. Each state is the lowest arrangement that was found for it, with no symmetry number or entropy of conformers, so values are for one bond. Changes of conformer and of hydrogen bonds, the moves of protons away from an intermediate's centre or within the reactants' and products' complexes, and a metal's uptake of water are all taken to be fast.", "barriers_and_rates": "The barrier is the largest rise in free energy along the path, from the separate reactants, their complex, or any intermediate that is reached before that rise's top. B3LYP-D4, with estimated thermal terms, judges which minima off the path are so reached. But where such a minimum seemed deep enough to raise the barrier, and its way in lay within about 30 kJ/mol of that top, ωB97M-V at 25 °C settles it for all methods. Every method's barrier is along the path that is lowest by ωB97M-V, which needn't be its own lowest. Rates are Eyring's, with no tunnelling or recrossing. The continuum is that of pure water at 25 °C at every temperature, which is a rough stand-in for a hot or concentrated bath, and its own entropy is counted in the energy. Bringing molecules together costs a gas's entropy here, so a barrier from the separate reactants probably grows too fast with temperature, by roughly 15 kJ/mol in 100 K, and these rates give no reliable activation energy."}, "known_errors": "These calculations missed their check against measurements, in every method. On 31 measured rates of molecules in water, ωB97M-V's barriers are 13 kJ/mol (17%) off on average, which is over a hundredfold in rate. It orders 49 of 53 clearly different pairs of molecules' rates rightly, but its differences are about as far off as the measured ones are large. Against 19 etch rates of Si, Ge and their compounds, each taken as one site's barrier, it's 27 kJ/mol (30%) off, and orders only 16 of 21 clear pairs rightly, so it doesn't predict selectivities. Its 22 activation energies are 30 kJ/mol (51%) too low on average. No molecule tested an oxidation, fluoride's attack on Si, or any bond of Si or Ge but Si–O, and nothing tested HfO₂, ZrO₂, a low-k film or any III–V compound but AlN. For Si–N bonds, ωB97M-V's barriers are 38 kJ/mol (40%) too low on average against six etch rates of silicon nitride, and they wrongly make it faster than silica in dilute HF. Water's own path also runs in such a bath, so a barrier above water's doesn't mean that this etchant slows the step. In our own tests, three new searches in place of the one, with an earlier and less thorough way of following them up, moved 102 barriers by 4 kJ/mol (6%) on average, 13 of them by over 10, and by at most 26. Converging and vibrating the structures again in a triple-zeta basis on every atom moved 21 smaller cases' barriers by 1.2 kJ/mol (1.4%) on average, and by at most 4. The forces leave out the grid's response. Adding it, on a finer grid, moved 34 structures' free energies by 0.3 kJ/mol on average (0.4% of a typical barrier), and by at most 3.", "separate_reactants": {"about": "The zero of every level is the cluster alone at 1 mol/L, and the etchant together with its waters at 1 mol/L, each in the continuum.", "cluster": {"centre": "Si3", "centre's_charge": 1.91, "centre's_neighbours": [{"atoms": "Si3–N2", "group": "NH(C), which leaves", "length_ang": 1.69, "bond_order": 0.82, "charge": -0.9, "hydrogen_bonds_accepted": 0}, {"atoms": "Si3–O4", "group": "OH", "length_ang": 1.644, "bond_order": 0.73, "charge": -0.92, "hydrogen_bonds_accepted": 0, "angle_from_the_leaving_atom": 107}, {"atoms": "Si3–O5", "group": "OH", "length_ang": 1.65, "bond_order": 0.72, "charge": -0.92, "hydrogen_bonds_accepted": 0, "angle_from_the_leaving_atom": 118}, {"atoms": "Si3–O6", "group": "OH", "length_ang": 1.647, "bond_order": 0.74, "charge": -0.92, "hydrogen_bonds_accepted": 0, "angle_from_the_leaving_atom": 109}], "highest_filled_eV": -9.259, "lowest_empty_eV": 0.706}, "etchant_with_its_waters": {"molecules": "H₃PO₄ + 4 H₂O", "highest_filled_eV": -11.133}}, "mechanism": "associative: the centre takes a new group, and the bond breaks afterwards", "lowest_path_found": [{"point": "the reactants' complex", "molecules": "SiCH₈NO₃⁺ + H₂PO₄⁻ + 4 H₂O", "free_energy_at_25_C_kJ_per_mol": {"ωB97M-V": -14.0, "PBE0-D3(BJ)": -23.4, "r²SCAN-D4": -26.5, "LC-ωPBE-D3(BJ)": -16.2, "ωB97M-V in C-PCM": -13.4}, "energy_without_thermal_terms_by_ωB97M-V_kJ_per_mol": -90.6, "centre": "Si3", "centre's_charge": 1.94, "centre's_neighbours": [{"atoms": "Si3–N2", "group": "NH₂(C), which leaves", "length_ang": 1.829, "bond_order": 0.53, "charge": -0.67, "hydrogen_bonds_accepted": 0}, {"atoms": "Si3–O4", "group": "OH", "length_ang": 1.609, "bond_order": 0.83, "charge": -0.93, "hydrogen_bonds_accepted": 0, "angle_from_the_leaving_atom": 106}, {"atoms": "Si3–O5", "group": "OH", "length_ang": 1.619, "bond_order": 0.8, "charge": -0.9, "hydrogen_bonds_accepted": 0, "angle_from_the_leaving_atom": 108}, {"atoms": "Si3–O6", "group": "OH", "length_ang": 1.614, "bond_order": 0.8, "charge": -0.91, "hydrogen_bonds_accepted": 1, "angle_from_the_leaving_atom": 105}]}, {"point": "saddle 1", "what": "Between the two ends of its descents, Si3–O15 forms.", "unstable_mode_per_cm": "151i", "that_mode_mostly_changes": ["Si3–O15"], "free_energy_at_25_C_kJ_per_mol": {"ωB97M-V": 0.3, "PBE0-D3(BJ)": -0.2, "r²SCAN-D4": -7.0, "LC-ωPBE-D3(BJ)": 1.5, "ωB97M-V in C-PCM": -1.9}, "energy_without_thermal_terms_by_ωB97M-V_kJ_per_mol": -77.3, "centre": "Si3", "centre's_charge": 1.88, "centre's_neighbours": [{"atoms": "Si3–N2", "group": "NH₂(C), which leaves", "length_ang": 1.881, "bond_order": 0.49, "charge": -0.63, "hydrogen_bonds_accepted": 0}, {"atoms": "Si3–O4", "group": "OH", "length_ang": 1.631, "bond_order": 0.77, "charge": -0.9, "hydrogen_bonds_accepted": 1, "angle_from_the_leaving_atom": 95}, {"atoms": "Si3–O5", "group": "OH", "length_ang": 1.636, "bond_order": 0.77, "charge": -0.9, "hydrogen_bonds_accepted": 0, "angle_from_the_leaving_atom": 94}, {"atoms": "Si3–O6", "group": "OH", "length_ang": 1.617, "bond_order": 0.8, "charge": -0.94, "hydrogen_bonds_accepted": 0, "angle_from_the_leaving_atom": 97}, {"atoms": "Si3–O15", "group": "OH₂", "length_ang": 2.348, "bond_order": 0.21, "charge": -0.76, "hydrogen_bonds_accepted": 0, "angle_from_the_leaving_atom": 174}]}, {"point": "intermediate 1", "what": "an adduct", "molecules": "SiCH₁₀NO₄⁺ + H₂PO₄⁻ + 3 H₂O", "free_energy_at_25_C_kJ_per_mol": {"ωB97M-V": -13.4, "PBE0-D3(BJ)": -16.6, "r²SCAN-D4": -24.1, "LC-ωPBE-D3(BJ)": -16.4, "ωB97M-V in C-PCM": -11.4}, "energy_without_thermal_terms_by_ωB97M-V_kJ_per_mol": -93.4, "centre": "Si3", "centre's_charge": 1.86, "centre's_neighbours": [{"atoms": "Si3–N2", "group": "NH₂(C), which leaves", "length_ang": 1.941, "bond_order": 0.44, "charge": -0.62, "hydrogen_bonds_accepted": 0}, {"atoms": "Si3–O4", "group": "OH", "length_ang": 1.657, "bond_order": 0.72, "charge": -0.91, "hydrogen_bonds_accepted": 0, "angle_from_the_leaving_atom": 88}, {"atoms": "Si3–O5", "group": "OH", "length_ang": 1.658, "bond_order": 0.73, "charge": -0.91, "hydrogen_bonds_accepted": 0, "angle_from_the_leaving_atom": 89}, {"atoms": "Si3–O6", "group": "OH", "length_ang": 1.654, "bond_order": 0.72, "charge": -0.91, "hydrogen_bonds_accepted": 1, "angle_from_the_leaving_atom": 88}, {"atoms": "Si3–O15", "group": "OH₂", "length_ang": 1.867, "bond_order": 0.45, "charge": -0.73, "hydrogen_bonds_accepted": 0, "angle_from_the_leaving_atom": 178}]}, {"point": "saddle 2", "what": "Between the two ends of its descents, H25 moves from O4 to O8.", "unstable_mode_per_cm": "635i", "that_mode_mostly_changes": ["O4–H25", "O8–H25"], "free_energy_at_25_C_kJ_per_mol": {"ωB97M-V": -16.1, "PBE0-D3(BJ)": -17.6, "r²SCAN-D4": -28.1, "LC-ωPBE-D3(BJ)": -18.5, "ωB97M-V in C-PCM": -13.6}, "energy_without_thermal_terms_by_ωB97M-V_kJ_per_mol": -90.2, "note": "By ωB97M-V, with the thermal terms, it lies under a neighbouring minimum, and so is no barrier from that side.", "centre": "Si3", "centre's_charge": 1.86, "centre's_neighbours": [{"atoms": "Si3–N2", "group": "NH₂(C), which leaves", "length_ang": 1.957, "bond_order": 0.43, "charge": -0.61, "hydrogen_bonds_accepted": 0}, {"atoms": "Si3–O4", "group": "OH", "length_ang": 1.813, "bond_order": 0.51, "charge": -0.79, "hydrogen_bonds_accepted": 1, "angle_from_the_leaving_atom": 177}, {"atoms": "Si3–O5", "group": "OH", "length_ang": 1.676, "bond_order": 0.68, "charge": -0.89, "hydrogen_bonds_accepted": 1, "angle_from_the_leaving_atom": 87}, {"atoms": "Si3–O6", "group": "OH", "length_ang": 1.662, "bond_order": 0.73, "charge": -0.91, "hydrogen_bonds_accepted": 0, "angle_from_the_leaving_atom": 87}, {"atoms": "Si3–O15", "group": "OH", "length_ang": 1.659, "bond_order": 0.73, "charge": -0.93, "hydrogen_bonds_accepted": 0, "angle_from_the_leaving_atom": 86}], "other_changing_bonds": [{"atoms": "O4–H25", "length_ang": 1.217, "bond_order": 0.4}, {"atoms": "O8–H25", "length_ang": 1.191, "bond_order": 0.43}]}, {"point": "intermediate 2", "what": "an adduct", "molecules": "SiCH₉NO₄ + H₃PO₄ + 3 H₂O", "free_energy_at_25_C_kJ_per_mol": {"ωB97M-V": -17.7, "PBE0-D3(BJ)": -20.5, "r²SCAN-D4": -28.1, "LC-ωPBE-D3(BJ)": -20.0, "ωB97M-V in C-PCM": -15.5}, "energy_without_thermal_terms_by_ωB97M-V_kJ_per_mol": -103.2, "centre": "Si3", "centre's_charge": 1.85, "centre's_neighbours": [{"atoms": "Si3–N2", "group": "NH₂(C), which leaves", "length_ang": 1.975, "bond_order": 0.42, "charge": -0.61, "hydrogen_bonds_accepted": 0}, {"atoms": "Si3–O4", "group": "OH", "length_ang": 1.763, "bond_order": 0.57, "charge": -0.86, "hydrogen_bonds_accepted": 1, "angle_from_the_leaving_atom": 176}, {"atoms": "Si3–O5", "group": "OH", "length_ang": 1.683, "bond_order": 0.67, "charge": -0.89, "hydrogen_bonds_accepted": 1, "angle_from_the_leaving_atom": 85}, {"atoms": "Si3–O6", "group": "OH", "length_ang": 1.666, "bond_order": 0.72, "charge": -0.91, "hydrogen_bonds_accepted": 0, "angle_from_the_leaving_atom": 86}, {"atoms": "Si3–O15", "group": "OH", "length_ang": 1.675, "bond_order": 0.68, "charge": -0.89, "hydrogen_bonds_accepted": 1, "angle_from_the_leaving_atom": 87}]}, {"point": "saddle 3", "what": "Between the two ends of its descents, Si3–N2 breaks.", "unstable_mode_per_cm": "60i", "that_mode_mostly_changes": ["N2–Si3"], "free_energy_at_25_C_kJ_per_mol": {"ωB97M-V": 0.5, "PBE0-D3(BJ)": 0.8, "r²SCAN-D4": -6.4, "LC-ωPBE-D3(BJ)": 4.6, "ωB97M-V in C-PCM": -1.0}, "energy_without_thermal_terms_by_ωB97M-V_kJ_per_mol": -70.3, "centre": "Si3", "centre's_charge": 1.92, "centre's_neighbours": [{"atoms": "Si3–N2", "group": "NH₂(C), which leaves", "length_ang": 2.765, "bond_order": 0.12, "charge": -0.68, "hydrogen_bonds_accepted": 0}, {"atoms": "Si3–O4", "group": "OH", "length_ang": 1.666, "bond_order": 0.67, "charge": -0.87, "hydrogen_bonds_accepted": 1, "angle_from_the_leaving_atom": 178}, {"atoms": "Si3–O5", "group": "OH", "length_ang": 1.648, "bond_order": 0.72, "charge": -0.89, "hydrogen_bonds_accepted": 1, "angle_from_the_leaving_atom": 79}, {"atoms": "Si3–O6", "group": "OH", "length_ang": 1.634, "bond_order": 0.77, "charge": -0.9, "hydrogen_bonds_accepted": 0, "angle_from_the_leaving_atom": 79}, {"atoms": "Si3–O15", "group": "OH", "length_ang": 1.639, "bond_order": 0.72, "charge": -0.88, "hydrogen_bonds_accepted": 1, "angle_from_the_leaving_atom": 79}]}, {"point": "the products' complex", "molecules": "SiH₄O₄ + H₂PO₄⁻ + CH₆N⁺ + 3 H₂O", "free_energy_at_25_C_kJ_per_mol": {"ωB97M-V": -82.5, "PBE0-D3(BJ)": -89.0, "r²SCAN-D4": -95.5, "LC-ωPBE-D3(BJ)": -83.4, "ωB97M-V in C-PCM": -83.2}, "energy_without_thermal_terms_by_ωB97M-V_kJ_per_mol": -163.0, "centre": "Si3", "centre's_charge": 1.94, "centre's_neighbours": [{"atoms": "Si3–N2", "group": "NH₃(C), which leaves", "length_ang": 3.895, "bond_order": 0, "charge": -0.47, "hydrogen_bonds_accepted": 0}, {"atoms": "Si3–O4", "group": "OH", "length_ang": 1.629, "bond_order": 0.77, "charge": -0.95, "hydrogen_bonds_accepted": 0}, {"atoms": "Si3–O5", "group": "OH", "length_ang": 1.639, "bond_order": 0.74, "charge": -0.92, "hydrogen_bonds_accepted": 0}, {"atoms": "Si3–O6", "group": "OH", "length_ang": 1.639, "bond_order": 0.74, "charge": -0.93, "hydrogen_bonds_accepted": 1}, {"atoms": "Si3–O15", "group": "OH", "length_ang": 1.638, "bond_order": 0.74, "charge": -0.91, "hydrogen_bonds_accepted": 1}]}], "other_minima": [{"point": "intermediate 3", "what": "an adduct", "molecules": "SiCH₁₀PNO₇ + 4 H₂O", "free_energy_at_25_C_kJ_per_mol": {"ωB97M-V": -38.5, "PBE0-D3(BJ)": -37.9, "r²SCAN-D4": -44.2, "LC-ωPBE-D3(BJ)": -40.3, "ωB97M-V in C-PCM": -42.8}, "energy_without_thermal_terms_by_ωB97M-V_kJ_per_mol": -119.3, "centre": "Si3", "centre's_charge": 1.85, "centre's_neighbours": [{"atoms": "Si3–N2", "group": "NH₂(C), which leaves", "length_ang": 1.961, "bond_order": 0.42, "charge": -0.62, "hydrogen_bonds_accepted": 0}, {"atoms": "Si3–O4", "group": "OH", "length_ang": 1.665, "bond_order": 0.71, "charge": -0.92, "hydrogen_bonds_accepted": 0, "angle_from_the_leaving_atom": 87}, {"atoms": "Si3–O5", "group": "OH", "length_ang": 1.671, "bond_order": 0.69, "charge": -0.91, "hydrogen_bonds_accepted": 1, "angle_from_the_leaving_atom": 88}, {"atoms": "Si3–O6", "group": "OH", "length_ang": 1.657, "bond_order": 0.73, "charge": -0.93, "hydrogen_bonds_accepted": 0, "angle_from_the_leaving_atom": 87}, {"atoms": "Si3–O11", "group": "O(P)", "length_ang": 1.811, "bond_order": 0.5, "charge": -0.98, "hydrogen_bonds_accepted": 0, "angle_from_the_leaving_atom": 177}]}], "ways_into_side_wells": [{"from": "the reactants' complex", "to": "intermediate 3", "point": "saddle 4", "what": "Between the two ends of its descents, Si3–O11 forms.", "unstable_mode_per_cm": "33i", "that_mode_mostly_changes": ["Si3–O11"], "free_energy_at_25_C_kJ_per_mol": {"ωB97M-V": -5.6, "PBE0-D3(BJ)": -6.3, "r²SCAN-D4": -13.6, "LC-ωPBE-D3(BJ)": -4.8, "ωB97M-V in C-PCM": -4.9}, "energy_without_thermal_terms_by_ωB97M-V_kJ_per_mol": -81.3, "centre": "Si3", "centre's_charge": 1.89, "centre's_neighbours": [{"atoms": "Si3–N2", "group": "NH₂(C), which leaves", "length_ang": 1.86, "bond_order": 0.51, "charge": -0.64, "hydrogen_bonds_accepted": 0}, {"atoms": "Si3–O4", "group": "OH", "length_ang": 1.633, "bond_order": 0.76, "charge": -0.91, "hydrogen_bonds_accepted": 0, "angle_from_the_leaving_atom": 95}, {"atoms": "Si3–O5", "group": "OH", "length_ang": 1.618, "bond_order": 0.81, "charge": -0.92, "hydrogen_bonds_accepted": 0, "angle_from_the_leaving_atom": 99}, {"atoms": "Si3–O6", "group": "OH", "length_ang": 1.616, "bond_order": 0.8, "charge": -0.93, "hydrogen_bonds_accepted": 0, "angle_from_the_leaving_atom": 100}, {"atoms": "Si3–O11", "group": "O(P)", "length_ang": 2.555, "bond_order": 0.14, "charge": -1.06, "hydrogen_bonds_accepted": 0, "angle_from_the_leaving_atom": 171}]}], "net_reaction": {"about": "That bond's reaction with the neutral reagent, between separate molecules in the continuum with no explicit water, each at 1 mol/L but for water, which is pure. Against eight measured equilibria, ωB97M-V's net reactions are 28 kJ/mol (109%) too favourable for the four in which HF replaces a borate's OH, and 6 (47%) off on average for the rest.", "smiles": "CN[Si](O)(O)O + O >> CN + O[Si](O)(O)O", "free_energy_at_25_C_kJ_per_mol": {"ωB97M-V": -51.2, "PBE0-D3(BJ)": -49.0, "r²SCAN-D4": -54.4, "LC-ωPBE-D3(BJ)": -47.6, "CCSD(T)": -51.2, "ωB97M-V in C-PCM": -50.9}, "energy_without_thermal_terms_by_ωB97M-V_kJ_per_mol": -41.5}, "other_saddles_or_held_points": {"about": "These are the structures' own B3LYP-D4 energies, with no thermal terms, above the reactants' complex. None is on the paths above.", "list": [{"between": ["the products' complex", "intermediate 1"], "is_a_saddle": true, "energy_kJ_per_mol": 48.9, "changing_bonds_ang": ["N–Si 2.55", "O–H 1.35", "O–H 1.10", "O–H 1.04", "O–H 1.48"]}]}, "starts_in_the_search": 10393, "series": ["Si(OH)₃ bound to N, in which what changes is the group that leaves", "Si(OH)₃–NHCH₃ with each etchant"], "structures_ang": {"the separate cluster": ["C -0.299 1.884 -0.171", "N -0.556 0.583 0.443", "Si 0.152 -0.886 -0.002", "O -0.042 -1.040 -1.627", "O 1.776 -1.067 0.225", "O -0.544 -2.091 0.879", "H 0.009 1.751 -1.219", "H 0.500 2.450 0.342", "H -1.209 2.506 -0.171", "H -0.964 0.646 1.374", "H 0.567 -1.616 -2.111", "H 2.122 -0.992 1.127", "H -1.512 -2.130 0.911"], "the reactants' complex": ["C 1.621 2.376 1.598", "N 1.132 1.006 1.256", "Si -0.333 0.404 2.171", "O -1.550 1.358 1.727", "O 0.008 0.497 3.751", "O -0.467 -1.155 1.775", "O -2.196 -1.687 -0.087", "O -1.378 0.214 -3.064", "P -1.090 1.184 -1.837", "O 0.335 1.027 -1.370", "O -1.319 2.627 -2.491", "O -2.161 1.034 -0.783", "O 1.631 -1.416 -1.613", "O -0.767 -2.282 -2.394", "O 1.925 -2.372 0.983", "H 0.810 3.094 1.429", "H 2.473 2.621 0.952", "H 1.932 2.406 2.649", "H 1.908 0.336 1.348", "H -1.839 1.312 0.760", "H 0.127 1.351 4.193", "H -1.132 -1.423 1.052", "H -2.386 -0.760 -0.358", "H -1.732 -2.060 -0.871", "H -1.179 -0.753 -2.880", "H 0.874 0.996 0.231", "H -0.637 2.889 -3.132", "H 1.237 -0.519 -1.505", "H 1.774 -1.751 -0.697", "H 0.188 -2.121 -2.147", "H -0.781 -3.012 -3.031", "H 1.915 -3.339 1.041", "H 1.059 -2.082 1.343"], "saddle 1": ["C -1.487 -2.050 3.025", "N -1.869 -1.188 1.870", "Si -0.722 0.228 1.404", "O 0.577 -0.720 1.134", "O -0.920 0.994 2.835", "O -1.577 0.760 0.138", "O 0.124 3.576 -1.082", "O 0.259 0.630 -4.478", "P 0.410 0.232 -2.928", "O 1.858 0.187 -2.531", "O -0.227 -1.226 -2.902", "O -0.481 1.205 -2.195", "O 0.213 -2.700 -0.770", "O 2.672 0.394 -0.025", "O 0.750 2.024 1.059", "H -1.406 -1.428 3.923", "H -0.520 -2.521 2.813", "H -2.252 -2.822 3.174", "H -1.992 -1.784 1.042", "H 1.423 -0.346 0.757", "H -0.407 1.811 2.938", "H -1.138 0.926 -0.748", "H -0.098 2.765 -1.608", "H -0.697 4.088 -1.043", "H 0.851 0.139 -5.072", "H -2.804 -0.799 2.044", "H -0.022 -1.778 -2.083", "H 1.016 -3.239 -0.841", "H 0.386 -2.074 -0.030", "H 3.576 0.066 0.079", "H 2.431 0.310 -0.992", "H 1.615 1.686 0.745", "H 0.460 2.655 0.349"], "intermediate 1": ["C -1.759 -2.085 3.308", "N -1.679 -1.580 1.915", "Si -0.368 -0.217 1.480", "O 0.818 -1.278 1.942", "O -1.122 0.794 2.556", "O -0.922 -0.280 -0.077", "O 0.129 3.191 -0.185", "O 0.488 1.863 -4.456", "P 0.643 0.939 -3.151", "O 2.100 0.977 -2.796", "O 0.211 -0.488 -3.713", "O -0.336 1.376 -2.084", "O -0.318 -2.276 -1.844", "O 2.882 0.344 -0.342", "O 0.913 1.093 1.119", "H -1.978 -1.249 3.982", "H -0.798 -2.533 3.584", "H -2.553 -2.840 3.389", "H -1.522 -2.374 1.285", "H 1.734 -0.967 1.953", "H -0.689 1.638 2.745", "H -0.641 0.385 -0.762", "H -0.716 3.574 0.095", "H -0.079 2.635 -0.984", "H -0.428 1.959 -4.767", "H -2.598 -1.214 1.642", "H 0.035 -1.186 -3.007", "H 0.487 -2.731 -1.551", "H -0.553 -1.667 -1.103", "H 2.622 0.588 -1.277", "H 3.694 0.839 -0.155", "H 1.718 0.806 0.551", "H 0.585 1.962 0.708"], "saddle 2": ["C 4.353 0.451 -0.563", "N 2.988 0.721 -1.076", "Si 1.479 -0.299 -0.357", "O 0.122 -1.246 0.383", "O 1.813 0.402 1.129", "O 2.246 -1.669 -0.903", "O -2.179 -2.071 -1.034", "O -1.499 -0.053 1.705", "P -2.512 0.793 0.913", "O -2.213 0.545 -0.643", "O -2.175 2.319 1.103", "O -3.940 0.527 1.249", "O -4.285 -2.198 0.694", "O 0.381 2.849 1.312", "O 0.526 0.577 -1.394", "H 4.617 -0.592 -0.771", "H 5.079 1.117 -1.050", "H 4.370 0.620 0.520", "H 2.986 0.595 -2.093", "H -0.465 -1.742 -0.228", "H 1.417 -0.022 1.904", "H 1.826 -2.507 -0.663", "H -2.270 -0.425 -0.904", "H -2.963 -2.277 -0.461", "H -0.675 -0.642 1.078", "H 2.774 1.714 -0.940", "H -1.184 2.529 1.158", "H -4.285 -1.238 0.922", "H -2.369 -2.449 -1.906", "H 0.924 2.031 1.251", "H 0.695 3.415 0.590", "H -0.433 0.585 -1.209", "H -5.148 -2.361 0.283"], "intermediate 2": ["C 2.773 -0.736 -1.987", "N 2.472 0.181 -0.862", "Si 1.540 -0.520 0.732", "O 0.717 -1.029 2.205", "O 1.535 1.083 1.244", "O 2.872 -1.499 0.943", "O -3.216 -0.372 -1.601", "O -1.527 -0.084 2.953", "P -2.695 0.109 1.927", "O -2.338 -0.900 0.760", "O -2.627 1.560 1.325", "O -4.019 -0.104 2.557", "O -0.756 0.628 -2.190", "O -0.603 2.378 -0.039", "O 0.314 -1.000 -0.304", "H 1.834 -1.129 -2.395", "H 3.318 -0.202 -2.778", "H 3.385 -1.569 -1.621", "H 1.927 0.972 -1.221", "H 0.624 -1.986 2.328", "H 1.262 1.208 2.165", "H 2.875 -2.032 1.751", "H -2.756 -0.692 -0.151", "H -3.892 0.323 -1.604", "H -0.621 -0.441 2.617", "H 3.349 0.599 -0.535", "H -1.795 1.840 0.795", "H -0.308 0.648 -3.049", "H -2.399 0.050 -1.968", "H 0.205 2.028 0.397", "H -0.643 1.901 -0.899", "H -0.538 -1.179 0.140", "H -0.269 -0.033 -1.635"], "saddle 3": ["C 2.563 -1.126 -2.158", "N 2.718 -0.274 -0.970", "Si 1.085 -1.030 1.129", "O 0.052 -1.497 2.349", "O 1.707 0.384 1.700", "O 2.110 -2.300 1.045", "O -2.743 0.872 -2.226", "O -2.396 -0.632 2.753", "P -3.121 0.104 1.562", "O -2.613 -0.595 0.232", "O -2.638 1.595 1.535", "O -4.589 0.027 1.689", "O -0.125 1.285 -1.659", "O -0.262 2.323 0.902", "O -0.017 -0.843 -0.069", "H 1.506 -1.149 -2.458", "H 3.161 -0.789 -3.023", "H 2.864 -2.157 -1.915", "H 2.444 0.684 -1.197", "H 0.435 -1.841 3.170", "H 2.482 0.745 1.244", "H 2.855 -2.223 0.432", "H -2.885 0.369 -1.398", "H -3.312 1.653 -2.145", "H -1.447 -0.937 2.606", "H 3.707 -0.219 -0.714", "H -1.662 1.819 1.300", "H 0.435 1.501 -2.420", "H -1.057 1.218 -1.994", "H 0.426 1.782 1.342", "H -0.167 2.098 -0.052", "H -1.616 -0.731 0.148", "H 0.100 -0.117 -0.740"], "the products' complex": ["C -2.908 -2.259 0.883", "N -1.466 -1.956 1.035", "Si 0.648 1.193 1.924", "O 1.496 -0.152 2.275", "O 0.503 2.062 3.306", "O -0.843 0.833 1.344", "O 0.028 3.259 -1.070", "O -1.373 -0.495 -3.372", "P -0.436 -0.269 -2.092", "O 0.899 0.278 -2.760", "O -0.175 -1.575 -1.384", "O -1.116 0.807 -1.281", "O 2.106 -1.675 0.154", "O 2.890 0.729 -1.070", "O 1.470 2.106 0.840", "H -3.360 -1.491 0.243", "H -3.387 -2.252 1.870", "H -3.020 -3.246 0.418", "H -0.989 -2.646 1.626", "H -1.314 -1.016 1.448", "H 0.104 1.641 4.082", "H -0.973 0.836 0.351", "H -0.640 3.898 -0.779", "H -0.470 2.426 -1.263", "H -1.094 -1.225 -3.950", "H -0.979 -1.922 0.104", "H 1.285 -1.716 -0.394", "H 1.706 -0.774 1.522", "H 2.631 -0.983 -0.297", "H 1.663 0.448 -2.128", "H 3.668 1.197 -1.409", "H 2.508 1.296 -0.357", "H 0.939 2.644 0.183"], "intermediate 3": ["C -2.587 -2.362 -0.946", "N -2.126 -1.089 -1.550", "Si -0.400 -0.340 -0.997", "O 0.289 -1.721 -1.619", "O -0.967 -0.328 0.575", "O -0.752 0.948 -1.977", "O 2.599 -1.989 2.165", "O 2.549 2.368 -0.004", "P 1.873 1.084 0.610", "O 0.856 1.392 1.673", "O 1.239 0.290 -0.552", "O 3.121 0.308 1.144", "O -0.855 3.439 0.910", "O 0.571 3.396 -1.389", "O -0.046 -2.562 1.959", "H -1.851 -3.148 -1.154", "H -3.560 -2.652 -1.366", "H -2.682 -2.234 0.138", "H -2.835 -0.368 -1.382", "H -1.742 3.061 0.807", "H -0.470 -1.808 1.489", "H -0.186 1.743 -1.897", "H 2.912 -0.611 1.554", "H 3.058 -2.693 1.681", "H 1.901 2.878 -0.585", "H -0.462 0.278 1.165", "H -2.101 -1.197 -2.569", "H -0.041 3.572 -0.626", "H -0.305 2.701 1.267", "H 1.251 -1.759 -1.520", "H 0.599 4.205 -1.923", "H -0.481 -2.597 2.825", "H 1.631 -2.207 2.094"], "saddle 4": ["C -2.556 -2.950 -0.868", "N -2.123 -1.933 -1.872", "Si -0.642 -0.897 -1.430", "O -0.625 -0.055 -2.829", "O -1.224 -0.203 -0.089", "O 0.472 -2.056 -1.269", "O 2.159 -2.074 0.823", "O 2.361 2.698 0.134", "P 1.749 1.243 0.192", "O 0.648 1.154 1.247", "O 1.290 0.751 -1.155", "O 3.039 0.447 0.679", "O -1.073 3.244 1.536", "O 0.577 4.585 -0.153", "O 0.655 -1.096 2.818", "H -1.728 -3.645 -0.688", "H -3.426 -3.495 -1.256", "H -2.821 -2.439 0.064", "H -2.916 -1.311 -2.078", "H -1.918 2.972 1.147", "H 0.606 -0.239 2.326", "H 1.117 -2.066 -0.513", "H 2.868 -0.536 0.722", "H 2.686 -2.866 1.006", "H 1.690 3.446 0.002", "H -0.600 0.338 0.469", "H -1.935 -2.409 -2.764", "H -0.117 4.222 0.458", "H -0.490 2.447 1.466", "H 0.077 0.617 -2.846", "H 0.855 5.426 0.241", "H -0.258 -1.420 2.850", "H 1.601 -1.899 1.629"]}, "run_times": ["search by a learned potential (OrbMol-v2) plus a model of solvation (33 atoms): 993 s on 32 vCPUs (AMD EPYC).", "convergence of saddles, with the descents to their ends, by B3LYP-D4 in C-PCM water, in PySCF, 5 runs (33 atoms): 909 to 1,418 s each on 16 vCPUs (AMD EPYC, Intel Xeon).", "relaxation of the lowest candidates by B3LYP-D4 in C-PCM water, in PySCF, 5 runs (33 atoms): 550 to 855 s each on 16 vCPUs (AMD EPYC, Intel Xeon).", "vibrations by B3LYP-D4 in C-PCM water, in PySCF, 9 runs (33 atoms): 717 to 1,332 s each on 32 vCPUs (AMD EPYC, Intel Xeon).", "def2-TZVPD single points in PySCF, in four functionals in SMD water, and in ωB97M-V also in C-PCM and a vacuum, 10 runs (33 atoms): 981 to 1,326 s each on 8 vCPUs (AMD EPYC, Intel Xeon).", "search by a learned potential (OrbMol-v2) plus a model of solvation, 3 runs (13 to 20 atoms): 145 to 636 s each on 16 vCPUs (AMD EPYC, Intel Xeon).", "relaxation of the lowest candidates by B3LYP-D4 in C-PCM water, in PySCF, 4 runs (3 to 13 atoms): 12 to 163 s each on 4 vCPUs (AMD EPYC).", "vibrations by B3LYP-D4 in C-PCM water, in PySCF, 4 runs (3 to 13 atoms): 7 to 278 s each on 4 vCPUs (AMD EPYC).", "relaxation of the lowest candidates by B3LYP-D4 in C-PCM water, in PySCF, 2 runs (20 atoms): 146 to 182 s each on 8 vCPUs (AMD EPYC).", "vibrations by B3LYP-D4 in C-PCM water, in PySCF, 2 runs (20 atoms): 343 to 352 s each on 16 vCPUs (AMD EPYC, Intel Xeon).", "def2-TZVPD single points in PySCF, in four functionals in SMD water, and in ωB97M-V also in C-PCM and a vacuum, 6 runs (3 to 20 atoms): 18 to 464 s each on 4 vCPUs (AMD EPYC, Intel Xeon).", "search by a learned potential (OrbMol-v2) plus a model of solvation, 3 runs (3 to 9 atoms): 10 to 208 s each on 4 vCPUs (AMD EPYC)."]}